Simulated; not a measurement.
{"formula": "BaMoO3", "space_group": "P4/mmm", "property": "core-level binding energy in X-ray photoemission", "of": {"line": "Ba 3d5/2"}, "method": {"name": "r²SCAN+U (U = 2.7 eV on Mo) without the valence electrons' spin–orbit coupling, with a core electron lifted to the Fermi level on one atom in a supercell of 40 atoms, and the valence electrons relaxed (ΔSCF)", "program": "dft", "known_error": "We have set no line with a U against a measurement. Without one, r²SCAN's own energies in crystals with a gap were usually too high, by up to 1.3 eV for a 1s line and 3.8 for others."}, "notes": ["The spins were started in the crystal's antiferromagnetic order.", "The energies are the calculation's own, with no measured line to set their scale. In the supercell, the DFT code's search for a lower state of the electrons was off. Satellites, vibrations and surfaces are left out.", "The remaining notes are on the crystal's structure and ground state.", "r²SCAN+U can choose the wrong magnetic order, or give one to a crystal that really has none.", "With a U, an order of the d orbitals can distort a crystal far more than it really does."], "caution": "Some of these results are doubtful; see the notes after them.", "structure": {"cell": {"a": 4.135, "c": 3.965}, "sites": [["Ba", "1a", 0, 0, 0], ["Mo", "1d", 0.5, 0.5, 0.5], ["O", "1c", 0.5, 0.5, 0], ["O", "2e", 0, 0.5, 0.5]], "relaxed_in": "r²SCAN+U (U = 2.7 eV on Mo)", "starting_structure": "a calculated one from the Materials Project"}, "values": {"binding_energy_from_the_fermi_level_eV": null, "counted_from": "the Fermi level"}, "ground_state": {"method": "r²SCAN+U", "program": "dft", "energy_above_hull_meV_per_atom": 20, "magnetic_order": "antiferromagnetic"}, "notes_on_the_results": {"notes": ["A magnetic oxide or halide that has no gap here may be a false metal, whose orbitals can rearrange throughout the supercell once the hole lowers the symmetry, and so make the hole too cheap. A check of that in a cell of another size gave no result, so these numbers aren't counted as this crystal's values.", "These are the figures that aren't counted. Ba 777.86 eV.", "The remaining notes are on the crystal's structure and ground state.", "The crystal's relaxation began in space group Pm-3m with 5 atoms in the primitive cell, and didn't keep that symmetry.", "The crystal lies 20 meV per atom above another structure of this formula, one built by analogy with a form of SrMoO₃, in space group P4/mmm too but with its atoms arranged differently.", "Against the structure on which the magnetic orders were first compared, the lowest one's relaxation strains the crystal by up to 3.0%.", "The Mo ions lie on a symmetry axis and, by a rough count from the net moment, may have their d level partly filled. Uniform strains that split it led to no clearly lower state, but only parallel spins, which gained nothing by it, were started from a Jahn–Teller distortion that alternates from ion to ion. So r²SCAN+U could have missed a gap that needs such a distortion, or an order of the orbitals or charges.", "The crystal comes out as a metal with its U, which suits insulators: a U favours moments, and an order of charges or orbitals that would open a gap can be missed."]}, "run_times": {"this_property": ["r²SCAN+U single point (10 atoms, 300 k-points, spin-polarised): 12 s on 4 vCPUs (AMD EPYC).", "r²SCAN+U ΔSCF core-level binding energy from a ground state and a core-hole run, 2 runs (spin-polarised): 41 s (20 atoms, 5×5×5 k-mesh) and 96 s (40 atoms, 75 k-points) on 16 vCPUs (AMD EPYC).", "r²SCAN single point (10 atoms, 300 k-points, spin-polarised): 29 s on 4 vCPUs (AMD EPYC).", "r²SCAN ΔSCF core-level binding energy from a ground state and a core-hole run (40 atoms, 75 k-points, spin-polarised): 2.4 min on 16 vCPUs (AMD EPYC).", "Together these used 77 vCPU-minutes."]}}